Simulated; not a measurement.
{"fragment": "AlI3", "formula": "AlI3", "covered_by": "Br*, 12 in the cell, or 8.6 a nm²", "face": "Al₃Ti(110)", "about": "Part of a network of reactions for the thermal atomic layer deposition of Al3Ti on itself. The slab was cut from the crystal at rev-vdW-DF2's lattice (a = 3.833, c = 8.610 Å), and is 8.1 Å thick, with its lowest 57% of atoms held and Al outermost. In rev-vdW-DF2 it had the lowest surface energy of 23 endings of 9 low-index faces that aren't polar, each in its smallest cell, at chemical potentials midway between those of the film's equilibria with its two neighbouring solids. In rev-vdW-DF2's tests of this slab with Cl, CO and an adatom, a finer k-mesh than the energies' moved an energy of adsorption by up to 0.03 eV (1.9%), a wider cell (where the site was the same) by 0.007 eV (0.5%), and more held layers by 0.07 eV (4.5%), where the percentages are of those energies' mean size.", "method": "Plane-wave PAW DFT in our DFT code. rev-vdW-DF2 made the structures and vibrations, from starts that learned potentials proposed, and r²SCAN+rVV10, optB88-vdW and RPBE are single points on those structures. optB88-vdW is close kin to rev-vdW-DF2, so their agreement shows little. RPBE has no dispersion, so it binds large fragments too weakly, to the slab and to each other. A star marks what is adsorbed. Energies are electronic, with no zero-point energy unless they say so. PET-MAD ran with D3 dispersion. The slab is Al66Ti18, with its lowest 48 atoms held, in a cell of 1.40 nm² by 27.5 Å, with a dipole correction. Its k-mesh is 2×2 shifted for structures and 3×3 shifted for energies, which are extrapolated from a Gaussian smearing of 0.2 eV. Each energy had a search for lower electronic states. rev-vdW-DF2's also tested for a magnet, and the other methods have spin only where it found one. In a bond or a structure the slab's atoms are marked (s) and the layer's (l), and z is from the slab's highest atom under the layer alone. Atoms count as bonded within 1.22 times the sum of their covalent radii plus 0.1 Å, and hollows of different stacking aren't told apart. Wavenumbers are with the slab held still, so by the reduced mass the stretch of a bond to one of its atoms is too low, by up to about half where that atom is much the lighter. The layer is held still too, so the stretch of a heavy atom's bond to one of its light atoms can be several times too low. The layer's copies are spectators, and whatever the equation names is added to them. Every structure has that same count, which stay whole on the slab but are arranged anew, and its energy is taken against the layer alone, as its own search arranged it, which needn't be the lowest way. What is added can squeeze the spectators into the rest of a small cell, which can cost more than on a wide face at this coverage. Only a metal atom that is added, bare or in a complex, may bond to spectators, and not if one of its ligands is their like. Any other bond to one counts as another species, and so as another step. Whether such a layer would form, or last at a process's temperature, isn't tested here.", "the_layer_alone_in_rev-vdW-DF2": {"copies_by_their_bonds": {"Br to 2 Al and 1 Ti": 5, "Br to 1 Al": 4, "Br to 2 Al": 3}, "it_rebuilds_the_face": "It moves atoms of the slab by up to about 1.6 Å."}, "known_errors": ["Against 9 binding energies of H, O and small molecules on Ru, Rh and Ir, derived from measurements, the mean absolute error was 0.33 eV (29% of the mean size) in rev-vdW-DF2, 0.49 (43%) in r²SCAN+rVV10, 0.33 (29%) in optB88-vdW and 0.29 (25%) in RPBE. In rev-vdW-DF2, all of them were too strong. RPBE's error is mostly that of NH₃ and two alkanes, which it binds too weakly or not at all. In rev-vdW-DF2, 7 differences between them of over 0.2 eV (0.61 on average) were 25% off, and 100% had the right sign. So rev-vdW-DF2 missed our pass mark (0.2 eV and 25%, with differences under 50% off and 85% right in sign). Trends between faces are barely tested. No measured case had a halogen, a precursor or a large ligand, or was on Mo or a compound.", "In all 26 whole reactions that were checked against tabulated enthalpies (of metal halides, carbonyls and RuO₄), all four methods put the way from the gaseous precursor to the film too far uphill, by a mean 1.6 to 1.9 eV a molecule (47% to 57% of the mean size). Their spread doesn't show this error, and how it's shared among the steps is unknown.", "That check is of clean faces. Among spectators only two values were checked, water's binding among O on Ru and CO's barrier to burning among O on Rh (with 0.44 of a layer, against the measured 0.5), and the mean absolute error was 0.18 eV (20% of the mean size) in rev-vdW-DF2, 0.33 (37%) in r²SCAN+rVV10, 0.18 (21%) in optB88-vdW and 0.27 (30%) in RPBE. These are too few for a pass.", "A lower arrangement may exist. A fragment that is no step's reactant has seldom had such a start.", "Of 161 random states and tops on covered faces, a search twice as long from another seed found one lower by over 0.1 eV for 29 (18%), by 1.12 eV at most, and only a higher one for 25. It found one for 1 of the 2 that had none.", "In 14 random cases with no spin in the narrower cells, VASP's r²SCAN+rVV10 gave the saddles' heights over their two ends within 0.008 eV of this program's on average (1.0% of their mean size), and 0.04 eV at worst."], "search": "The learned potential PET-MAD relaxed 112 starts, and then 192 changes to the lowest. The starts brought the free molecule down onto the layer or into a hole in it, or took its poses from the clean face, so a lower form may lie behind a barrier. Some were set aside, as one of the slab's atoms left its site (34 starts); a spectator rose out of contact with the slab (7 starts); two spectators came within bonding distance (1 start). Another learned potential relaxed the lowest again. DFT relaxed 4 of the proposed structures.", "reaction": "AlI3(g) → AlI3*", "its_energy_eV": {"covered": {"rev-vdW-DF2": -0.78, "r²SCAN+rVV10": -0.86, "optB88-vdW": -0.92, "RPBE": 0.02, "range": "0.94 eV, 146% of their mean size (0.14 eV without RPBE)", "signs": "too near zero to tell"}, "clean": {"rev-vdW-DF2": -2.43, "r²SCAN+rVV10": -2.47, "optB88-vdW": -2.38, "RPBE": -1.36}}, "rise_from_the_clean_face_eV": {"rev-vdW-DF2": 1.65, "r²SCAN+rVV10": 1.61, "optB88-vdW": 1.46, "RPBE": 1.37, "range": "0.28 eV, 18% of their mean size (0.19 eV without RPBE)", "signs": "agree"}, "in_rev-vdW-DF2": {"bonded": "it lies clear of the slab; Al to a spectator's Br", "bonded_on_the_clean_face": "Al to 4 Al and 1 Ti; I to 1 Al (×3)", "bonds_to_the_slab_Å": "none, and the nearest contact is 4.61 Å", "own_bonds_Å": {"Al1–I2": 2.53, "Al1–I3": 2.51, "Al1–I4": 2.5}, "bader_charge_e": 0.03, "bader_charges_e": {"Al1": 2.09, "I2": -0.69, "I3": -0.69, "I4": -0.69}, "work_function_eV": {"the_layer_alone": 4.97, "with_it": 5.78}, "wavenumbers_cm-1": "10 14 20 38 40 46 66 67 127 220 362 379", "to_the_nearest_spectators_Å": ["Al1–Br(l) 2.56", "I2–Br(l) 3.87", "I3–Br(l) 3.89"], "structure_Å": "Al1 0.00 0.00 4.17; I2 2.35 -0.83 3.77; I3 -1.74 -1.79 4.44; I4 -0.16 1.99 5.68; Br(l) -0.78 1.22 2.05; Br(l) 0.70 -1.43 0.33; Br(l) -1.41 -4.06 1.30"}, "notes": ["AlI3* is bound differently on the clean face (Al to 4 Al and 1 Ti; I to 1 Al (×3)), so the two faces' values are of unlike states."], "doubts": ["Some of these results are doubtful; see the notes after them."], "notes_on_the_results": {"doubts": ["AlI3*, with the layer, moves an atom of the slab by about 1.53 Å, so it doesn't simply lie on the face as that was cut.", "In rev-vdW-DF2 2 of 4 starts of AlI3* didn't stay as they were. The lowest of those moved an atom of the surface by 2.7 Å, 0.33 eV below the given state, which may be short-lived.", "On PET-MAD 15 of 112 starts of AlI3* broke up, so it may split where it reaches the slab, as most of those starts put it in a ready hole in the layer. Its state is only the lowest that stayed whole.", "In rev-vdW-DF2 1 of 4 starts of AlI3* on the clean face didn't stay as they were. The lowest of those became AlI2* + I*, 0.07 eV below the given state, which may be short-lived.", "On PET-MAD 12 of 112 starts of AlI3* on the clean face broke up, so it may split as it lands. Its state is only the lowest that stayed whole."]}, "run_times": ["a search for a fragment's layers with the learned potential PET-MAD (102 atoms): 3,345 s on 16 vCPUs (AMD EPYC).", "anneals by molecular dynamics, and relaxations with a learned potential, and not DFT (96 atoms): 150 s on one shared H100.", "relaxations with a learned potential, and not DFT, 2 runs (96 to 100 atoms): 1 s each on one shared H100.", "rev-vdW-DF2 relaxation of a slab in our DFT code, 9 runs (96 to 100 atoms): 48 to 225 s each on 16 vCPUs (AMD EPYC, Intel Xeon).", "rev-vdW-DF2 single point on a slab in our DFT code, with a search for lower electronic states, 6 runs (96 to 100 atoms): 21 to 347 s each on 16 vCPUs (AMD EPYC, Intel Xeon).", "a search for a fragment's poses with the learned potential PET-MAD (88 atoms): 531 s on 16 vCPUs (AMD EPYC).", "a search for a fragment's poses among spectators with the learned potential PET-MAD (100 atoms): 1,320 s on 16 vCPUs (AMD EPYC).", "r²SCAN+rVV10 single point on a slab in our DFT code, with a search for lower electronic states, 3 runs (96 to 100 atoms): 159 to 176 s each on 16 vCPUs (AMD EPYC, Intel Xeon).", "optB88-vdW single point on a slab in our DFT code, with a search for lower electronic states, 3 runs (96 to 100 atoms): 58 to 95 s each on 16 vCPUs (AMD EPYC, Intel Xeon).", "RPBE single point on a slab in our DFT code, with a search for lower electronic states, 3 runs (96 to 100 atoms): 28 to 33 s each on 16 vCPUs (AMD EPYC).", "rev-vdW-DF2 force constants of an adsorbate by finite differences in our DFT code (100 atoms): 848 s on 16 vCPUs (Intel Xeon)."]}